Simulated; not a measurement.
{"material": "amorphous SiO₂/largely crystalline HfO₂ with an oxide layer of 75% Pa and 25% Nb", "family": "dipole layers between amorphous silica and largely crystalline hafnia", "design": {"dopant": "Nb", "codopant": "Pa", "share": 75}, "added_cations_1e14_per_cm2": {"Nb": 1.81, "Pa": 5.44}, "method": "Learned potentials made this structure. NEP89 quenched the two films, and PET-MAD relaxed them, and then, with every mass set to 25 u, melted the middle of the stack at 5000 K, held it at 3200 K for 4.5 ps, cooled it to 1400 K in 9 ps and then to 100 K, and relaxed it. r²SCAN at 500 eV (PAW, Γ point, dipole correction) then relaxed it for up to 12 steps, towards 0.12 eV/Å. Atoms tagged 0 stayed where the potentials put them, and those tagged 2 moved as one body. The undoped stacks' and crystalline oxides' values were calculated beforehand in the DFT code, with the same PAW files. A threshold shift is the vacuum step of a blank, which is the same stack with a layer of HfO₂, less this stack's.", "check_against_measurements": "This method missed its check: for six elements, differences between mean shifts were 0.32 V off, where 0.25 was allowed and predicting no change gives 0.44. That supports a large change's direction, and not its size. The other quantities are unchecked. No measured shift was compared for Nb. No measured shift was compared for Pa.", "limits": "There is no silicon channel, gate metal or fixed charge, and the layer was put at the interface by hand. The potentials have no explicit long-range electrostatics. PET-MAD's energies favour large dipoles more than r²SCAN's do, so it probably exaggerates differences between layers. The slab's free faces can set its gap. The melt's height is fixed by an assumed volume for each oxide, which the added thickness mostly repeats.", "note": "This is one small glass. Its step scatters from glass to glass by 0.6 to 1.2 V, depending on the layer, so only the mean of many is a prediction. A state's shares are as the DFT code divides it among the atoms, and another division would give other shares.", "zero_of_the_shifts": "The blank only adds HfO₂ to HfO₂, which should shift nothing, yet its vacuum step lies 0.26 ± 0.05 V from that of the stack with no layer, for an unknown cause. So the zero of these shifts is unsure by about that much, and those from the blank were mostly more negative than the measured ones. This layer's mean shift is negative from the blank and positive from the stack with no layer, so the calculation doesn't show which way it moves a threshold.", "threshold_shift_of_all_cells_V": {"mean": -0.155, "standard_error": 0.06, "cells": 128, "mean_from_the_stack_with_no_layer": 0.11}, "r2SCAN": {"vacuum_step_hafnia_less_silica_eV": -1.34, "slab_gap_eV": 3.137, "highest_filled_state_shares": {"Si": 0.0, "O": 0.95, "Hf": 0.03, "Nb": 0.0, "Pa": 0.02}, "lowest_empty_state_shares": {"Si": 0.0, "O": 0.11, "Hf": 0.0, "Nb": 0.02, "Pa": 0.87}, "threshold_shift_V": -0.078, "largest_force_left_eV_per_angstrom": 0.087, "dopants": {"Nb": {"effective_coordination_number": 4.75, "oxygen_bond_angstrom": 1.919, "share_of_its_oxygens_on_Si": 0.5, "share_of_its_oxygens_on_Hf": 0.2}, "Pa": {"effective_coordination_number": 5.66, "oxygen_bond_angstrom": 2.194, "share_of_its_oxygens_on_Si": 0.33, "share_of_its_oxygens_on_Hf": 0.53}}, "Si_O_Si_bridges": 40, "oxygens_on_one_Si": 16, "O_O_bonds": 0}, "structure_from_the_learned_potentials": {"cell_angstrom": [10.5, 10.5, 30.0], "elements": "Si O O Si Si Si Si O O Si Si O Si O O O O O O Si O O Si O O O O Si O Si O Si O O O O O O Si O O O Si O Si O Si Si O Si O Si Si O O Si O O O O O O O Si O Si O O O O O O O O O Hf Hf Hf O O O Hf O Hf O Hf O Hf Hf Hf O O O Hf O O Hf Hf O O Hf Hf O O O Hf O O Hf O O Hf O O O O O Hf Hf O O Hf O O Hf O O Hf Hf O O O O O O O O O O O Hf O O O O O O O O O O O Nb Pa O O O Pa O O O O Pa Pa O Pa Nb O O Pa O O", "tags": "0001100000110101011101100110010111110111010011111000110111100100101010101212122222122221221121121121212111221112112121221122122221112112112111221111111111111111111111111111", "positions_angstrom": [[0.76, 0.581, 6.01], [4.452, 4.374, 8.176], [8.65, 3.185, 6.899], [4.206, 3.644, 12.201], [9.327, 5.288, 10.418], [4.683, 7.5, 6.71], [5.706, 1.906, 6.103], [0.191, 9.733, 6.717], [2.17, 0.05, 5.358], [8.631, 1.666, 6.31], [6.434, 8.696, 10.105], [5.505, 7.927, 11.195], [9.533, 9.768, 7.86], [9.204, 4.879, 15.899], [4.379, 6.017, 6.097], [1.763, 8.698, 13.9], [1.183, 1.844, 6.936], [4.178, 9.902, 12.151], [7.785, 4.864, 10.79], [7.19, 4.822, 12.29], [5.341, 3.475, 5.838], [5.718, 9.9, 9.221], [7.461, 7.284, 14.128], [3.704, 10.429, 7.613], [3.813, 7.754, 8.066], [4.298, 2.012, 12.382], [9.591, 6.887, 10.106], [9.352, 4.511, 7.503], [2.787, 3.875, 6.199], [9.772, 0.74, 15.675], [4.206, 8.718, 5.719], [2.446, 7.208, 14.037], [10.049, 9.667, 9.4], [7.56, 6.302, 12.823], [7.967, 3.811, 13.331], [6.933, 0.739, 12.865], [7.197, 1.58, 5.56], [7.592, 9.404, 10.998], [3.228, 4.352, 9.272], [5.67, 4.303, 12.329], [8.646, 0.603, 7.553], [3.669, 3.864, 10.714], [1.56, 3.396, 7.147], [2.054, 3.38, 8.692], [2.711, 7.425, 9.188], [3.278, 4.15, 13.398], [0.049, 8.228, 10.028], [3.571, 0.79, 11.586], [1.179, 7.818, 8.91], [7.62, 7.162, 7.858], [9.89, 1.242, 5.317], [4.726, 0.668, 8.643], [7.804, 9.914, 12.525], [1.964, 0.653, 11.989], [8.622, 8.436, 7.855], [4.063, 8.332, 11.742], [6.974, 7.348, 9.338], [3.9, 1.094, 9.988], [7.321, 8.816, 13.62], [9.582, 4.357, 9.099], [0.354, 4.46, 6.868], [3.07, 8.302, 10.48], [4.675, 0.869, 5.383], [4.265, 4.461, 6.552], [0.564, 8.607, 11.517], [3.661, 10.243, 5.988], [2.688, 5.846, 9.468], [8.454, 5.859, 7.274], [9.392, 10.245, 12.665], [5.608, 1.663, 7.72], [3.15, 7.079, 18.366], [6.298, 7.531, 6.971], [5.161, 3.16, 18.948], [6.551, 1.6, 24.681], [10.324, 8.618, 21.095], [5.113, 1.599, 23.155], [1.296, 1.447, 18.475], [10.368, 5.094, 23.151], [6.225, 10.348, 22.868], [8.996, 5.093, 24.619], [3.699, 6.854, 22.675], [10.363, 1.598, 23.152], [3.16, 6.88, 15.431], [5.11, 8.6, 23.161], [3.697, 10.352, 22.672], [7.698, 10.347, 24.253], [8.957, 3.339, 22.668], [6.415, 6.898, 20.508], [7.701, 6.846, 24.253], [7.701, 3.344, 24.251], [8.112, 3.183, 18.984], [3.308, 1.087, 14.926], [3.739, 8.604, 24.633], [9.254, 3.506, 17.417], [7.389, 2.904, 16.532], [8.951, 6.849, 22.668], [4.004, 10.402, 20.4], [9.096, 10.138, 20.513], [1.299, 8.599, 24.68], [2.832, 2.074, 17.241], [2.448, 6.849, 24.257], [9.274, 3.455, 20.506], [6.234, 3.347, 22.86], [4.979, 1.572, 21.109], [4.909, 5.369, 21.0], [3.952, 3.283, 20.491], [0.984, 3.346, 22.86], [6.556, 5.095, 24.681], [1.05, 8.638, 18.626], [6.154, 6.786, 14.928], [7.45, 7.883, 16.946], [2.45, 3.346, 24.254], [5.101, 3.194, 15.386], [9.801, 1.571, 21.04], [0.977, 6.848, 22.867], [0.751, 3.17, 14.086], [0.975, 10.35, 22.866], [9.496, 6.832, 20.366], [2.446, 10.35, 24.257], [8.991, 8.599, 24.623], [2.062, 10.072, 17.508], [3.209, 7.022, 20.442], [3.741, 1.599, 24.629], [3.706, 3.345, 22.671], [3.794, 0.207, 16.676], [6.226, 6.85, 22.869], [1.304, 5.096, 24.68], [10.362, 8.599, 23.153], [5.117, 5.096, 23.156], [2.525, 8.977, 20.135], [2.682, 1.615, 19.997], [4.856, 8.457, 21.037], [8.947, 10.349, 22.666], [10.331, 5.06, 21.089], [0.457, 0.214, 14.711], [6.551, 8.598, 24.683], [6.543, 5.292, 17.358], [2.685, 4.779, 19.874], [1.298, 1.602, 24.682], [7.686, 0.189, 19.197], [9.24, 6.858, 16.869], [8.818, 1.656, 14.738], [3.745, 5.098, 24.625], [8.991, 1.593, 24.626], [1.232, 6.148, 13.862], [8.842, 10.156, 16.424], [8.944, 7.108, 14.803], [10.216, 4.891, 11.71], [3.584, 7.284, 12.861], [7.872, 5.574, 20.387], [1.17, 6.862, 19.796], [9.524, 8.058, 18.641], [0.763, 9.956, 12.926], [2.687, 3.062, 15.165], [3.949, 4.752, 17.026], [0.75, 7.245, 17.015], [0.282, 3.162, 18.955], [6.942, 9.784, 17.537], [5.947, 0.665, 16.08], [7.823, 8.305, 20.638], [9.724, 5.428, 18.303], [1.256, 4.276, 16.4], [4.931, 6.886, 16.723], [1.718, 5.396, 18.023], [5.658, 7.361, 18.776], [10.072, 4.847, 13.861], [5.697, 3.723, 17.267], [10.36, 1.774, 16.829], [0.137, 10.425, 19.154], [6.797, 2.053, 14.541], [4.794, 8.96, 16.446], [4.784, 0.018, 18.574]]}, "structure_after_r2SCAN": {"cell_angstrom": [10.5, 10.5, 30.0], "elements": "Si O O Si Si Si Si O O Si Si O Si O O O O O O Si O O Si O O O O Si O Si O Si O O O O O O Si O O O Si O Si O Si Si O Si O Si Si O O Si O O O O O O O Si O Si O O O O O O O O O Hf Hf Hf O O O Hf O Hf O Hf O Hf Hf Hf O O O Hf O O Hf Hf O O Hf Hf O O O Hf O O Hf O O Hf O O O O O Hf Hf O O Hf O O Hf O O Hf Hf O O O O O O O O O O O Hf O O O O O O O O O O O Nb Pa O O O Pa O O O O Pa Pa O Pa Nb O O Pa O O", "tags": "0001100000110101011101100110010111110111010011111000110111100100101010101212122222122221221121121121212111221112112121221122122221112112112111221111111111111111111111111111", "positions_angstrom": [[0.76, 0.581, 6.01], [4.452, 4.374, 8.176], [8.65, 3.185, 6.899], [4.323, 3.747, 12.158], [9.396, 5.358, 10.368], [4.683, 7.5, 6.71], [5.706, 1.906, 6.103], [0.191, 9.733, 6.717], [2.17, 0.05, 5.358], [8.631, 1.666, 6.31], [6.504, 8.775, 10.1], [5.649, 8.044, 11.274], [9.533, 9.768, 7.86], [9.44, 5.295, 15.806], [4.379, 6.017, 6.097], [1.888, 8.916, 13.877], [1.183, 1.844, 6.936], [4.228, 10.01, 12.118], [7.853, 4.96, 10.758], [7.303, 4.965, 12.266], [5.341, 3.475, 5.838], [5.705, 9.912, 9.214], [7.654, 7.51, 14.01], [3.704, 10.429, 7.613], [3.813, 7.754, 8.066], [4.372, 2.122, 12.327], [9.646, 6.951, 10.055], [9.352, 4.511, 7.503], [2.787, 3.875, 6.199], [9.982, 0.988, 15.661], [4.206, 8.718, 5.719], [2.594, 7.462, 14.112], [10.053, 9.71, 9.393], [7.734, 6.456, 12.745], [8.125, 4.021, 13.33], [7.048, 0.97, 12.811], [7.197, 1.58, 5.56], [7.662, 9.591, 10.905], [3.219, 4.378, 9.251], [5.813, 4.361, 12.33], [8.646, 0.603, 7.553], [3.758, 3.988, 10.693], [1.56, 3.396, 7.147], [2.054, 3.38, 8.692], [2.748, 7.436, 9.215], [3.44, 4.324, 13.358], [0.097, 8.306, 10.045], [3.627, 0.897, 11.556], [1.256, 7.948, 8.954], [7.62, 7.162, 7.858], [9.89, 1.242, 5.317], [4.726, 0.668, 8.643], [7.907, 10.154, 12.411], [2.016, 0.793, 11.917], [8.622, 8.436, 7.855], [4.187, 8.421, 11.778], [6.994, 7.395, 9.348], [3.919, 1.166, 9.958], [7.469, 9.022, 13.492], [9.582, 4.357, 9.099], [0.354, 4.46, 6.868], [3.186, 8.209, 10.546], [4.675, 0.869, 5.383], [4.265, 4.461, 6.552], [0.592, 8.673, 11.542], [3.661, 10.243, 5.988], [2.608, 5.848, 9.398], [8.454, 5.859, 7.274], [9.497, 10.495, 12.54], [5.608, 1.663, 7.72], [3.707, 7.255, 18.486], [6.298, 7.531, 6.971], [5.339, 3.506, 18.826], [6.766, 2.038, 24.573], [10.549, 9.058, 20.935], [5.328, 2.037, 23.047], [1.521, 1.868, 18.395], [10.583, 5.532, 23.043], [6.44, 10.786, 22.76], [9.21, 5.531, 24.511], [3.914, 7.292, 22.568], [10.578, 2.036, 23.044], [3.289, 7.229, 15.543], [5.325, 9.038, 23.053], [3.912, 10.79, 22.565], [7.913, 10.785, 24.145], [9.172, 3.777, 22.56], [6.59, 7.411, 20.332], [7.916, 7.284, 24.145], [7.916, 3.782, 24.143], [8.359, 3.639, 18.835], [3.432, 1.422, 14.912], [3.954, 9.042, 24.525], [9.545, 3.911, 17.292], [7.596, 3.388, 16.372], [9.166, 7.287, 22.561], [4.202, 10.833, 20.295], [9.262, 10.589, 20.448], [1.514, 9.037, 24.572], [3.101, 2.424, 17.203], [2.663, 7.287, 24.15], [9.503, 3.868, 20.379], [6.449, 3.785, 22.752], [5.195, 1.992, 21.002], [5.1, 5.835, 20.862], [4.151, 3.7, 20.39], [1.199, 3.784, 22.752], [6.771, 5.533, 24.573], [1.168, 9.136, 18.631], [6.347, 6.98, 14.81], [7.694, 8.194, 16.566], [2.665, 3.784, 24.146], [5.267, 3.412, 15.356], [9.991, 2.002, 20.954], [1.192, 7.286, 22.759], [0.882, 3.559, 14.184], [1.19, 10.788, 22.759], [9.653, 7.25, 20.267], [2.661, 10.788, 24.149], [9.206, 9.037, 24.516], [2.283, 10.454, 17.506], [3.346, 7.433, 20.457], [3.956, 2.037, 24.521], [3.921, 3.783, 22.564], [4.044, 0.541, 16.635], [6.441, 7.288, 22.762], [1.519, 5.534, 24.572], [10.577, 9.037, 23.045], [5.332, 5.534, 23.048], [2.711, 9.387, 20.058], [2.882, 2.011, 19.928], [5.043, 8.865, 20.917], [9.162, 10.787, 22.558], [10.506, 5.501, 20.983], [0.595, 0.461, 14.619], [6.766, 9.036, 24.575], [6.644, 5.711, 17.41], [2.801, 5.09, 19.801], [1.513, 2.04, 24.574], [7.86, 0.56, 19.126], [9.525, 7.285, 16.715], [8.903, 1.796, 14.761], [3.96, 5.536, 24.517], [9.206, 2.031, 24.518], [1.438, 6.347, 13.924], [9.19, 10.369, 16.501], [9.204, 7.383, 14.575], [10.324, 5.008, 11.646], [3.776, 7.453, 12.99], [8.028, 6.062, 20.222], [1.397, 7.279, 19.65], [9.605, 8.459, 18.526], [0.835, 10.12, 12.871], [2.862, 3.392, 15.184], [4.162, 5.09, 16.827], [1.016, 7.726, 16.999], [0.486, 3.549, 18.89], [7.215, 9.984, 17.52], [6.226, 0.97, 16.069], [8.023, 8.741, 20.648], [10.006, 5.857, 18.166], [1.425, 4.534, 16.537], [5.202, 7.236, 16.626], [1.967, 5.862, 17.959], [6.211, 8.178, 18.549], [10.197, 5.175, 13.765], [5.899, 4.078, 17.171], [10.597, 2.108, 16.722], [0.288, 10.902, 19.075], [6.948, 2.307, 14.493], [5.011, 9.274, 16.337], [4.993, 0.392, 18.497]]}, "run_times": ["melt and quench of 2 cells with the learned potential PET-MAD, 64 runs (172 atoms): 2,257 to 5,533 s each on 4 vCPUs (AMD EPYC, Intel Xeon).", "r²SCAN relaxation, 128 runs (172 atoms): 308 to 2,374 s each on 16 vCPUs (AMD EPYC, Intel Xeon).", "HSE06 single point, 4 runs (172 atoms): 555 to 691 s each on 16 vCPUs (AMD EPYC)."]}